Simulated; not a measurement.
{"formula": "ZrWAl", "space_group": "Imma", "property": "electric field gradients and quadrupole couplings", "method": {"name": "r²SCAN", "program": "dft", "known_error": "In our tests on 74 crystals, 83 quadrupole couplings of various elements lay typically 10% from the measured ones, and within 25% four times in five, though small ones can be far off."}, "notes": ["The gradients are for atoms at rest. Vzz is the tensor's principal value of largest size. A coupling is the size of eQVzz/h, for the isotope's tabulated quadrupole moment Q (Stone, IAEA, INDC(NDS)-0833, 2021).", "Spin–orbit coupling is left out, which can move the gradients at and beside W. In our tests it moved some heavy elements' by next to nothing, and Bi's in Bi₂Se₃ by over half.", "We haven't compared a gradient at W with measurement, so the known error doesn't cover it."], "caution": "Some of these results are doubtful; see the notes after them.", "structure": {"cell": {"a": 5.294, "b": 5.349, "c": 7.611}, "sites": [["Zr", "4e", 0, 0.25, 0.6193], ["W", "4c", 0.25, 0.25, 0.25], ["Al", "4a", 0, 0, 0]], "relaxed_in": "r²SCAN", "starting_structure": "a calculated one from the Alexandria database"}, "values": {"sites": {"Zr": {"Vzz_1e21_V_per_m2": -3.44, "asymmetry": 0.06, "isotope": "91Zr", "quadrupole_coupling_size_MHz": 14.7, "highest_NQR_line_MHz": 4.39}, "W": {"Vzz_1e21_V_per_m2": 8.96, "asymmetry": 0.83}, "Al": {"Vzz_1e21_V_per_m2": 3.41, "asymmetry": 0.88, "Vzz_axis": "at 32° to its shortest bond (to Al)", "isotope": "27Al", "quadrupole_coupling_size_MHz": 12.1, "highest_NQR_line_MHz": 3.26}}}, "ground_state": {"method": "r²SCAN", "program": "dft", "energy_above_hull_meV_per_atom": 83, "magnetic_order": "none"}, "notes_on_the_results": {"notes": ["By Löwdin's projections, Al's p orbital along the axis of Vzz holds 0.72 electrons, and the two across it 0.91 each on average. These counts move charge from anions to cations, so they compare only between sites with like neighbours, and to about 0.03 electron. In our tests an imbalance of under 0.2 electron followed the gradient poorly.", "At Zr and W, a coarser mesh of k-points may change the gradient by up to a quarter, or by 0.04 × 10²¹ V/m² where it is small.", "Where the asymmetry is near 1, Vzz's sign and axis say little."]}, "run_times": {"this_property": ["r²SCAN single point with electric field gradients (6 atoms, 3,840 k-points): 11 s on 16 vCPUs (Intel Xeon).", "r²SCAN single point with electric field gradients (6 atoms, 12×12×12 k-mesh): 18 s on 4 vCPUs (Intel Xeon).", "r²SCAN single point (6 atoms, 800 k-points): 19 s on 4 vCPUs (Intel Xeon).", "Together these used 5.4 vCPU-minutes."]}}